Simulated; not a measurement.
{"material": "amorphous Al₆₇Si₁₇La₁₆ oxide", "family": "amorphous high-κ oxides", "design": {"base": "Al", "second": "Si", "second_percent": 17, "third": "La", "third_percent": 16, "fourth": null, "fourth_percent": 0, "nitrogen": 0}, "nominal_atomic_percent": {"Al": 25.92, "La": 6.19, "O": 61.32, "Si": 6.58}, "method": "One cell of this glass, which learned potentials quenched from the melt and DFT then relaxed. One cell's values scatter about the glass's. Springs kept the hot anions from pairing. So fast a quench leaves more disorder than a real glass has, and the composition may really crystallise or unmix. VASP then calculated the cells in r²SCAN+rVV10 at one k-point, without spin. A learned potential proposes how the ions follow a strain or a field, and directions in which it slides are pinned. That can leave one cell's modulus a fifth too high. The moduli are Voigt's averages, an upper bound. Neighbours are counted within 1.32 times the cation's usual distance to its three nearest anions, and their means are over the cations. The mean bond length averages each kind of bond's median. The formation energy is from the elements' crystals and molecules, with no correction. The electrons' responses are plain r²SCAN's. The spectrum is of independent electrons on a finer mesh, with the empty bands raised by HSE06's shift. Tauc's line is fitted where α is 30,000 to 200,000 per cm, and no gap is given where it ends well below the cells' lowest transitions. The index is at 633 nm, from ε∞ in a finite field, with that spectrum's dispersion.", "check_against_measurements": {"summary": "Against measurements on dense films and bulk glasses of oxides and oxynitrides, this method's mean error, and its root-mean-square error in a change, were: density 1% low and 5% (45 cases); Young's modulus 18% low and 21% (29 cases); index 1% high and 3% (34 cases); dielectric constant κ 3% low and 37% (76 cases); Tauc gap 13% low and 23% (31 cases, and 1 with no value). Over amorphous materials of all sorts, they were 1% high and 2% for 50 bond lengths, and 1% high and 13% for 53 coordination numbers. No formation energy or thermal conductivity was compared.", "properties": {"density": {"bar": "met", "least_change_taken_as_resolved": "12%"}, "Young's modulus": {"bar": "missed, with an error in a change of 21% (23% among films), against a bar of 11% and 64% for predicting no change", "least_change_taken_as_resolved": "26%"}, "refractive index": {"bar": "missed, with an error in a change of 4.1% among films, against a bar of 3.5% and 19% for predicting no change", "least_change_taken_as_resolved": "7%"}, "dielectric constant κ": {"bar": "missed, with an error in a change of 37% (45% among films), against a bar of 15% and 90% for predicting no change", "least_change_taken_as_resolved": "57%"}, "Tauc gap": {"bar": "missed, with an error in a change of 23%, against a bar of 9% and 39% for predicting no change", "least_change_taken_as_resolved": "26%"}, "mean bond length": {"bar": "missed, with an error in a change of 2.7% among films, against a bar of 2% and 22% for predicting no change", "least_change_taken_as_resolved": "4%"}, "mean coordination number": {"bar": "missed, with an error in a change of 13% (15% among films), against a bar of 10% and 69% for predicting no change", "least_change_taken_as_resolved": "17%"}}}, "atoms_in_the_cell": {"Al": 26, "La": 6, "O": 62, "Si": 7}, "density_g_per_cm3": 3.667, "youngs_modulus_gpa": 116.822, "mean_coordination": 4.974, "mean_bond_length_angstrom": 1.978, "formation_energy_ev_per_atom": -3.291, "static_dielectric_constant": 11.314, "refractive_index": 1.708, "tauc_gap_ev": 6.384, "bulk_modulus_gpa": 95.196, "shear_modulus_gpa": 45.089, "electronic_dielectric_constant": 2.875, "hse06_gap_between_levels_at_gamma_ev": 5.457, "failures": [], "structure_from_the_learned_potential": {"cubic_cell_side_angstrom": 10.715, "positions_angstrom": {"Al": [[2.147, 3.47, 1.514], [8.054, 5.312, 5.108], [4.158, 6.045, 8.061], [8.32, 1.908, 1.557], [9.449, 4.132, 2.799], [2.995, 5.359, 3.195], [6.939, 7.12, 6.931], [6.941, 7.355, 9.636], [4.865, 7.461, 2.542], [0.253, 6.546, 3.154], [2.99, 6.44, 0.242], [10.501, 3.933, 0.249], [3.89, 2.572, 4.126], [1.052, 0.063, 8.033], [5.625, 9.546, 8.414], [6.541, 1.663, 7.559], [3.763, 0.89, 9.146], [4.521, 10.145, 3.79], [9.109, 6.586, 0.651], [2.676, 8.339, 8.727], [9.332, 9.801, 0.783], [7.163, 10.072, 5.668], [4.937, 1.504, 1.492], [1.749, 0.453, 0.621], [4.439, 9.425, 0.376], [4.421, 3.754, 10.147]], "La": [[1.711, 3.335, 8.224], [6.357, 4.571, 1.806], [2.004, 8.248, 5.327], [10.549, 7.188, 8.568], [0.513, 1.452, 3.927], [7.928, 4.365, 8.979]], "O": [[8.81, 4.492, 6.51], [6.193, 3.367, 7.343], [3.967, 9.389, 9.224], [1.946, 7.302, 9.895], [2.76, 1.952, 5.28], [4.675, 5.829, 3.095], [7.829, 1.842, 8.753], [1.805, 6.272, 4.068], [5.445, 9.921, 1.842], [10.229, 7.935, 3.924], [9.308, 8.234, 0.026], [4.331, 0.571, 0.115], [9.96, 5.496, 10.221], [1.111, 7.595, 1.909], [6.117, 4.01, 10.211], [6.355, 8.971, 9.911], [4.129, 3.125, 1.087], [2.587, 5.325, 1.48], [1.162, 0.017, 6.054], [8.156, 7.104, 5.483], [4.35, 1.139, 3.175], [9.273, 2.176, 3.023], [0.537, 5.169, 7.189], [6.622, 7.747, 2.533], [10.155, 5.018, 4.487], [3.922, 8.494, 3.569], [6.933, 0.955, 6.091], [2.788, 0.798, 7.603], [1.811, 0.723, 9.645], [0.362, 3.885, 2.003], [0.272, 2.892, 5.974], [9.583, 5.96, 2.189], [7.418, 6.25, 0.185], [1.281, 9.094, 8.132], [1.513, 9.852, 3.504], [2.675, 9.673, 1.095], [6.416, 8.895, 6.91], [6.596, 2.014, 1.671], [10.536, 7.856, 6.391], [0.308, 10.122, 1.225], [6.325, 9.867, 4.1], [3.724, 5.356, 9.66], [5.753, 6.719, 8.361], [8.799, 9.634, 5.364], [1.795, 1.693, 1.784], [9.008, 0.806, 0.16], [5.177, 3.47, 4.837], [1.517, 3.663, 10.481], [3.784, 2.652, 9.014], [2.776, 3.63, 3.318], [3.774, 10.224, 5.444], [8.728, 3.597, 0.994], [3.233, 7.363, 7.397], [7.817, 4.52, 3.58], [10.015, 2.89, 9.47], [5.382, 0.557, 8.304], [8.13, 7.009, 8.301], [4.289, 7.589, 0.82], [4.026, 4.759, 6.896], [8.185, 9.978, 2.09], [10.11, 0.434, 8.428], [6.403, 5.563, 5.985]], "Si": [[10.392, 4.383, 6.029], [2.709, 0.553, 6.021], [9.429, 8.173, 5.278], [9.273, 1.44, 9.326], [5.408, 4.235, 6.222], [6.81, 9.344, 2.589], [1.425, 9.136, 2.063]]}}, "structure_relaxed_by_dft": {"cubic_cell_side_angstrom": 10.724, "positions_angstrom": {"Al": [[2.153, 3.474, 1.512], [8.081, 5.295, 5.111], [4.15, 6.051, 8.064], [8.329, 1.918, 1.564], [9.461, 4.14, 2.801], [2.998, 5.363, 3.197], [6.945, 7.113, 6.931], [6.921, 7.351, 9.642], [4.87, 7.468, 2.542], [0.258, 6.56, 3.141], [2.991, 6.444, 0.239], [10.514, 3.948, 0.251], [3.893, 2.57, 4.115], [1.055, 0.07, 8.039], [5.615, 9.551, 8.408], [6.55, 1.664, 7.575], [3.767, 0.889, 9.149], [4.519, 10.153, 3.784], [9.106, 6.603, 0.657], [2.666, 8.353, 8.737], [9.354, 9.821, 0.792], [7.156, 10.076, 5.674], [4.945, 1.502, 1.48], [1.767, 0.462, 0.617], [4.461, 9.429, 0.359], [4.424, 3.76, 10.156]], "La": [[1.732, 3.353, 8.234], [6.368, 4.58, 1.814], [2.0, 8.258, 5.319], [10.551, 7.205, 8.583], [0.528, 1.474, 3.938], [7.937, 4.369, 8.985]], "O": [[8.809, 4.473, 6.538], [6.187, 3.362, 7.356], [3.958, 9.408, 9.222], [1.945, 7.305, 9.904], [2.769, 1.946, 5.269], [4.678, 5.832, 3.088], [7.831, 1.848, 8.772], [1.794, 6.262, 4.068], [5.456, 9.92, 1.834], [10.242, 7.938, 3.926], [9.323, 8.251, 0.036], [4.339, 0.571, 0.108], [9.961, 5.509, 10.238], [1.128, 7.607, 1.912], [6.116, 4.036, 10.226], [6.322, 8.968, 9.92], [4.128, 3.123, 1.084], [2.601, 5.328, 1.479], [1.171, 0.009, 6.058], [8.174, 7.081, 5.497], [4.353, 1.136, 3.163], [9.298, 2.186, 3.022], [0.521, 5.178, 7.221], [6.629, 7.756, 2.55], [10.135, 5.011, 4.515], [3.918, 8.504, 3.559], [6.972, 0.953, 6.116], [2.795, 0.803, 7.604], [1.822, 0.727, 9.648], [0.368, 3.915, 2.004], [0.292, 2.894, 5.998], [9.587, 5.972, 2.195], [7.42, 6.264, 0.19], [1.269, 9.108, 8.153], [1.521, 9.879, 3.5], [2.694, 9.687, 1.09], [6.411, 8.892, 6.91], [6.604, 2.017, 1.67], [10.551, 7.858, 6.397], [0.325, 10.133, 1.213], [6.322, 9.886, 4.102], [3.716, 5.357, 9.662], [5.753, 6.712, 8.36], [8.781, 9.609, 5.375], [1.79, 1.702, 1.784], [9.023, 0.817, 0.17], [5.174, 3.463, 4.843], [1.518, 3.668, 10.493], [3.798, 2.653, 9.02], [2.778, 3.633, 3.316], [3.787, 10.233, 5.445], [8.743, 3.604, 0.999], [3.22, 7.373, 7.406], [7.824, 4.508, 3.579], [10.018, 2.904, 9.493], [5.384, 0.554, 8.302], [8.129, 7.014, 8.314], [4.297, 7.59, 0.814], [4.027, 4.766, 6.896], [8.201, 9.988, 2.098], [10.122, 0.453, 8.439], [6.416, 5.554, 5.989]], "Si": [[10.395, 4.378, 6.057], [2.72, 0.554, 6.024], [9.435, 8.16, 5.283], [9.28, 1.453, 9.343], [5.413, 4.233, 6.227], [6.819, 9.355, 2.597], [1.443, 9.152, 2.06]]}}, "run_times": ["melt and quench on the learned potential PET-MAD-S 1.6 (with VASP's single points, to correct its pressure), 6 runs (98 to 101 atoms): 6,467 to 7,907 s each on 4 vCPUs (AMD EPYC).", "r²SCAN+rVV10 relaxation in VASP, 6 runs (98 to 101 atoms): 282 to 1,354 s each on 16 vCPUs (AMD EPYC).", "r²SCAN response to a field in VASP, 4 runs (98 to 101 atoms): 1,109 to 1,974 s each on 16 vCPUs (AMD EPYC, Intel Xeon).", "r²SCAN+rVV10 force constants in VASP, 4 runs (98 to 101 atoms): 441 to 805 s each on 16 vCPUs (AMD EPYC, Intel Xeon).", "r²SCAN+rVV10 elastic constants in VASP, 6 runs (98 to 101 atoms): 806 to 1,351 s each on 16 vCPUs (AMD EPYC).", "HSE06 levels in VASP, 4 runs (98 to 101 atoms): 131 to 238 s each on 16 vCPUs (AMD EPYC, Intel Xeon).", "r²SCAN optical spectrum in VASP, 4 runs (98 to 101 atoms): 476 to 1,157 s each on 16 vCPUs (AMD EPYC, Intel Xeon)."]}